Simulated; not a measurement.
{"formula": "C8H9CoNO6", "space_group": "P-1", "property": "surface energy and band edges", "of": {"face": "(0 1 0)", "termination": "N, with H at 0.25 Å beneath it as cut"}, "method": {"name": "r²SCAN+rVV10 on a slab, with HSE06 for the band edges that are marked so", "program": "dft", "known_error": "Magnets with a gap are untested, and on ten faces of other crystals ionisation energies were on average 0.8 eV too low in r²SCAN and 0.4 eV off in HSE06, and up to 1.7 and 1.1 too low."}, "notes": ["The slab was started in the crystal's magnetic order, and no other was tried at the face.", "Layers, chains or molecules can stay where the learned potential left them, with forces under the limit, so the outer atoms' moves are unsure.", "The moments are sizes, for each element's outermost atoms, however deep those lie. Each is within a sphere whose radius is about 0.4 of its atom's shortest bond, so a change in that bond at the face changes the value by that alone.", "The cut breaks 3.1 N–Co (2.15 Å) bonds per nm², for the two new faces together.", "The slab's atoms weren't shaken in DFT, so any distortion that orders the orbitals at the face may have been missed. In our tests with a U on six faces whose ions have a choice of orbitals, shaking lowered two surface energies, by 12 and 23%.", "The slab is bare and stoichiometric. A learned potential (PET-OMat) chose its cut and starting positions, from which r²SCAN+rVV10 relaxed it, with its middle held. A reconstruction may have been missed.", "The remaining notes are on the crystal's structure and ground state.", "Without a U, the gap in r²SCAN+rVV10 of a compound with moments on an open d shell can be several times too narrow.", "r²SCAN+rVV10 can choose the wrong magnetic order, or give one to a crystal that really has none."], "structure": {"cell": {"a": 6.436, "b": 7.943, "c": 10.179, "alpha": 113.31, "beta": 101.12, "gamma": 98.96}, "sites": [["N", "2i", 0.1351, 0.4538, 0.2024], ["H", "2i", 0.0149, 0.4071, 0.1046], ["H", "2i", 0.0686, 0.419, 0.2744], ["H", "2i", 0.1002, 0.2792, 0.5818], ["H", "2i", 0.1461, 0.1066, 0.3855], ["H", "2i", 0.1941, 0.8409, 0.8834], ["H", "2i", 0.2403, 0.2414, 0.7078], ["H", "2i", 0.266, 0.3482, 0.9546], ["H", "2i", 0.4027, 0.1249, 0.4352], ["H", "2i", 0.3978, 0.3824, 0.3942], ["Co", "2i", 0.2023, 0.7587, 0.3046], ["C", "2i", 0.2383, 0.7468, 0.6047], ["C", "2i", 0.3094, 0.3691, 0.1761], ["C", "2i", 0.331, 0.7797, 0.8657], ["C", "2i", 0.3788, 0.7721, 0.1108], ["C", "2i", 0.3622, 0.3231, 0.0417], ["C", "2i", 0.3832, 0.733, 0.7316], ["C", "2i", 0.4369, 0.3412, 0.2888], ["C", "2i", 0.4559, 0.7485, 0.9778], ["O", "2i", 0.0413, 0.7428, 0.6009], ["O", "2i", 0.1213, 0.2979, 0.6849], ["O", "2i", 0.1733, 0.7483, 0.0953], ["O", "2i", 0.2553, 0.0464, 0.415], ["O", "2i", 0.3253, 0.7538, 0.5038], ["O", "2i", 0.5051, 0.8034, 0.2341]], "relaxed_in": "r²SCAN+rVV10", "starting_structure": "a measured one from the Crystallography Open Database", "slab": {"atoms": 150, "thickness_A": 21.1, "surface_cell": {"a": 6.44, "b": 10.18, "gamma": 78.9}}}, "values": {"surface_energy_J_per_m2": 0.27, "ionisation_energy_eV": 5.54, "electron_affinity_eV": 3.72, "ionisation_energy_hse06_eV": 6.7, "electron_affinity_hse06_eV": 2.98, "gap_at_face_eV": 1.82, "tensile_surface_stress_averaged_over_directions_N_per_m": 0.6, "outer_atoms_move_out_from_slab_middle_A": {"N": 0.2}, "moment_within_spheres_of_topmost_atoms_μB": {"Co": 2.51}, "their_moment_within_spheres_in_the_crystal_μB": {"Co": 2.56}}, "ground_state": {"method": "r²SCAN+rVV10", "program": "dft", "energy_above_hull_meV_per_atom": 127, "magnetic_order": "antiferromagnetic"}, "notes_on_the_results": {"notes": ["Another cut of this face gives 0.24 J/m²."]}, "run_times": {"this_property": ["The learned potential PET-OMat, first guess at the structure, which DFT may not use (50 atoms): 23 s on 4 vCPUs (AMD EPYC).", "The learned potential PET-OMat, screening and relaxations of candidate slabs, 6 runs: from 6 s (at most 96 atoms) to 23 min (at most 200 atoms, 14 faces) on 16 vCPUs, summing to 34 min.", "r²SCAN+rVV10 relaxation in a fixed cell, 8 runs (spin-polarised, cell with vacuum): from 61 s (100 atoms, 6 k-points, 9 steps) to 6.5 min (100 atoms, 6 k-points, 21 steps) on 16 vCPUs, summing to 29 min.", "r²SCAN+rVV10 single point, 15 runs (spin-polarised): from 16 s (50 atoms, 24 k-points) to 9.4 min (250 atoms, 4 k-points, cell with vacuum) on 16 vCPUs, summing to 35 min.", "r²SCAN+rVV10 single point with band energies, 5 runs (spin-polarised): from 29 s (50 atoms, 18 k-points, bands at 1 k-point) to 7.3 min (150 atoms, 8 k-points, bands at 17 k-points, cell with vacuum) on 16 vCPUs, summing to 19 min.", "HSE06 single point with band energies, 2 runs (50 atoms, 18 k-points, spin-polarised): 2.5 min (bands at 4 k-points) and 2.9 min (bands at 1 k-point) on 16 vCPUs (Intel Xeon).", "HSE06 single point, 4 runs (4 k-points, spin-polarised, cell with vacuum): from 2.7 min (100 atoms) to 20 min (150 atoms) on 16 vCPUs, summing to 33 min.", "Together these used 41 vCPU-hours.", "These runs were for 4 cuts of its faces together."]}}